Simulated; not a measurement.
{"formula": "YPaSe4", "space_group": "C2/m", "property": "phonon spectrum", "method": {"name": "harmonic phonons by finite displacements in r²SCAN+rVV10", "program": "The DFT code for the forces and phonopy 4.13 for the interpolation, with our own scripts for the force constants and sums", "known_error": "In our tests of r²SCAN on insulators without moments, the highest optical frequency at Γ, without any longitudinal shift, was typically 1.3% from the measured one (91 crystals) and the entropy at 298 K 1.2% (62), with nine in ten within about 6 and 4%, but one soft polar mode was 30% too low."}, "notes": ["The force constants are from frozen waves at 6 distinct wavevectors, on a superlattice that is at least 8 Å across.", "The LO–TO splitting is from Born charges and ε∞ found by perturbation theory with r²SCAN.", "The optical frequencies at Γ are without the shift of the longitudinal modes.", "The sums over the modes are given whether or not the crystal survives to each temperature, and leave out anharmonicity and thermal expansion.", "An instability between the calculated wavevectors could be missed, as could a weak one to a uniform strain.", "The Debye temperature is that of a Debye spectrum with the same mean frequency, and can lie far from the usual one, which rests on the sound waves.", "The dispersion's lines are in the reciprocal axes of the conventional cell, and run from Γ up to the wave that doubles the primitive cell. A point with * is interpolated, which is least sure for the lowest branches, and can make a real mode imaginary. At ζ = 0 the longitudinal modes have their shift for that direction. On a superlattice under 10 Å across, a low mode with * can be off by half or more, as one was in our test of HfVGe.", "Wavevectors q are in the reciprocal axes of the conventional cell.", "The vibrations are calculated without spin–orbit coupling, which can shift them with such heavy atoms.", "The remaining notes are on the crystal's structure and ground state.", "Few compounds of Pa have been made, so a missing competing phase is likelier than usual.", "The gap in r²SCAN+rVV10 is typically 20 to 30% too narrow, by our tests.", "With spin–orbit coupling a gap in r²SCAN+rVV10 is usually too narrow, so it needn't be nearer the real one than the gap without."], "caution": "Some of these results are doubtful; see the notes after them.", "values": {"has_imaginary_modes": false, "highest_frequency_cm-1": 238, "optical_frequencies_at_gamma_cm-1": [48, 80, 113, 123, 126, 140, 154, 155, 157, 161, 161, 164, 193, 203, 219], "highest_longitudinal_frequency_at_gamma_cm-1": 238, "frequencies_at_zone_boundary_cm-1": {"q = (1, 0, 0)": [16, 18, 39, 50, 81, 114, 121, 124, 138, 150, 155, 157, 157, 161, 165, 191, 211, 226], "q = (1, 0, 1/2)": [28, 31, 47, 60, 72, 92, 128, 134, 139, 146, 151, 156, 161, 177, 191, 191, 222, 227], "q = (0, 0, 1/2)": [34, 35, 48, 63, 72, 93, 126, 133, 137, 144, 149, 156, 162, 173, 192, 195, 221, 226], "q = (1/2, 1/2, 0)": [40, 42, 82, 100, 104, 109, 123, 125, 144, 147, 153, 154, 159, 183, 192, 198, 202, 206], "q = (1/2, 1/2, 1/2)": [41, 50, 67, 84, 111, 118, 119, 124, 153, 154, 156, 156, 157, 163, 166, 197, 211, 224]}, "dispersion_cm-1": {"(ζ, 0, 0)": {"ζ = 0": [0, 0, 0, 48, 80, 113, 123, 126, 140, 154, 155, 157, 161, 161, 165, 193, 208, 225], "ζ = 1/4*": [6, 7, 15, 48, 80, 113, 122, 126, 140, 154, 155, 157, 160, 161, 165, 193, 209, 225], "ζ = 1/2*": [12, 13, 27, 49, 80, 114, 122, 125, 139, 152, 155, 157, 159, 161, 165, 192, 210, 225], "ζ = 3/4*": [15, 16, 36, 49, 81, 114, 122, 124, 139, 151, 155, 156, 158, 161, 165, 191, 211, 226], "ζ = 1": [16, 18, 39, 50, 81, 114, 121, 124, 138, 150, 155, 157, 157, 161, 165, 191, 211, 226]}, "(0, ζ, 0)": {"ζ = 0": [0, 0, 0, 48, 80, 113, 123, 126, 140, 155, 157, 158, 161, 164, 193, 203, 219, 230], "ζ = 1/4*": [32, 47, 50, 81, 106, 110, 121, 123, 138, 145, 151, 158, 165, 181, 190, 192, 209, 225], "ζ = 1/2*": [40, 43, 82, 101, 104, 109, 124, 125, 145, 146, 153, 154, 159, 183, 192, 199, 201, 206], "ζ = 3/4*": [43, 47, 52, 79, 103, 111, 121, 126, 144, 145, 148, 157, 165, 178, 188, 196, 202, 211], "ζ = 1": [16, 18, 39, 50, 81, 114, 121, 124, 138, 150, 155, 157, 157, 161, 165, 191, 211, 226]}, "(0, 0, ζ)": {"ζ = 0": [0, 0, 0, 48, 80, 115, 123, 126, 140, 154, 155, 157, 161, 161, 193, 203, 218, 227], "ζ = 1/8*": [10, 15, 25, 47, 78, 112, 124, 126, 140, 152, 155, 156, 161, 165, 191, 203, 219, 227], "ζ = 1/4*": [19, 29, 44, 47, 74, 105, 126, 128, 139, 148, 153, 156, 161, 169, 189, 202, 221, 227], "ζ = 3/8*": [27, 40, 41, 64, 67, 98, 126, 131, 138, 145, 151, 156, 161, 173, 189, 198, 221, 227], "ζ = 1/2": [34, 35, 48, 63, 72, 93, 126, 133, 137, 144, 149, 156, 162, 173, 192, 195, 221, 226]}}, "density_of_states": {"bin_width_cm-1": 20, "percent_of_modes": [0, 5, 10, 5, 5, 10, 11, 20, 11, 10, 7, 4]}, "mean_frequency_cm-1": 134, "mean_frequency_by_element_cm-1": {"Y": 141, "Pa": 114, "Se": 137}, "debye_temperature_of_the_mean_frequency_K": 257, "widest_gap_cm-1": 0, "zero_point_energy_meV_per_atom": 24.9, "vibrational_free_energy_meV_per_atom": {"50 K": 24, "100 K": 18, "200 K": -6, "298 K": -42, "600 K": -194, "1000 K": -457}, "vibrational_entropy_J_per_K_mol_atoms": {"50 K": 5.8, "100 K": 15.5, "200 K": 30.0, "298 K": 39.4, "600 K": 56.4, "1000 K": 69.1}, "isochoric_heat_capacity_J_per_K_mol_atoms": {"50 K": 9.6, "100 K": 18.1, "200 K": 22.9, "298 K": 24.0, "600 K": 24.7, "1000 K": 24.9}, "isochoric_specific_heat_at_298_K_J_per_g_K": 0.226, "mean_on_site_force_constant_N_per_m": {"Y": 124, "Pa": 240, "Se": 98}, "rms_displacement_along_one_axis_at_298_K_Å": {"Y": 0.117, "Pa": 0.1, "Se": 0.112}, "rms_displacement_along_one_axis_at_0_K_Å": {"Y": 0.044, "Pa": 0.032, "Se": 0.044}, "rms_displacement_by_axis_at_298_K_Å": {"Y": {"a": 0.143, "b": 0.091, "c": 0.09}, "Pa": {"a": 0.119, "b": 0.076, "c": 0.086}, "Se": {"a": 0.114, "b": 0.106, "c": 0.112}}}, "structure": {"cell": {"a": 14.247, "b": 4.159, "c": 7.065, "beta": 120.23}, "sites": [["Y", "2a", 0, 0, 0], ["Pa", "2d", 0, 0.5, 0.5], ["Se", "4i", 0.1242, 0, 0.7816], ["Se", "4i", 0.3779, 0, 0.6989]], "relaxed_in": "r²SCAN+rVV10", "starting_structure": "a calculated one from the Alexandria database"}, "ground_state": {"method": "r²SCAN+rVV10", "program": "dft", "energy_above_hull_meV_per_atom": 25, "magnetic_order": "none"}, "notes_on_the_results": {"notes": ["The zone's boundary is listed only where a wave doubles the cell. The softest mode there has 49% of its kinetic energy on Se, 36% on Pa and 14% on Y, and moves the atoms mostly along c.", "The spectrum has no gap wider than 6 cm⁻¹.", "The displacements are rough, since they rest on long waves that slide layers, chains or molecules past one another.", "The remaining notes are on the crystal's structure and ground state.", "The crystal lies 25 meV per atom above another structure of this formula, one from our own calculations in space group P-1."]}, "run_times": {"this_property": ["r²SCAN+rVV10 single point, 17 runs (6 atoms, 192 k-points): 18 to 54 s each on 4 vCPUs, summing to 11 min.", "r²SCAN+rVV10 single point, 41 runs (12 atoms, 96 k-points): 10 to 49 s each on 16 vCPUs, summing to 18 min.", "r²SCAN DFPT permittivity and Born charges with their ground state (6 atoms, 135 k-points, 240-point k-mesh for the field's response in a reduced basis, 400-point k-mesh for the sum of the electric susceptibility): 3.0 min on 16 vCPUs (Intel Xeon).", "phonopy, phonon spectrum and thermal properties from given force constants (6 atoms): 2 s on 4 vCPUs (AMD EPYC).", "phonopy, phonon density of states from given force constants (6 atoms): 2 s on 4 vCPUs (AMD EPYC).", "phonopy, phonon dispersion from given force constants (6 atoms): 1 s on 4 vCPUs (Intel Xeon).", "Together these used 6.3 vCPU-hours."]}}